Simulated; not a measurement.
{"formula": "Mg2RhPd2Zn5", "space_group": "P4/mbm", "property": "optical response and colour of a metal", "method": {"name": "r²SCAN", "program": "dft", "known_error": "In our tests on 21 metals, its reflectance near 633 nm missed the measured one by 4 percentage points in the median, but by 19 to 28 in copper, TiN and AuAl₂, and in an earlier test by 38 in VN."}, "notes": ["The spectrum is that of independent particles, without local fields or spin–orbit coupling. The free electrons' damping isn't calculated, but taken as 0.1 eV. The transitions between bands are smeared by 0.1 eV, and their lifetimes, which would smooth peaks and dips, are left out.", "A reflectance is a flat surface's at normal incidence, and the colour is that of its mirror reflection in daylight. They and ε are means over polarisations. The film is free-standing and has that mean ε, and the sunlight is AM1.5G. The sphere is far smaller than the wavelength, and a value for a range is a mean over photon energy. The dip is the lowest clear local minimum from 390 to 750 nm, and its place is only rough.", "The lowest plasmon is taken as the first energy at which ε₁ rises through zero with an ε₂ under 2, or under 5 if that zero is sharp. The strongest peak of energy loss can lie far higher. Over 8 eV ε₁ often grazes zero, so the plasmon can be many eV wide, and another zero could have counted. Its energy hasn't been tested against measurement."], "structure": {"cell": {"a": 8.87, "c": 3.919}, "sites": [["Mg", "4g", 0.1736, 0.6736, 0], ["Rh", "2a", 0, 0, 0], ["Pd", "4g", 0.3765, 0.8765, 0], ["Zn", "2c", 0, 0.5, 0.5], ["Zn", "8j", 0.0678, 0.1935, 0.5]], "relaxed_in": "r²SCAN", "starting_structure": "a calculated one from the Alexandria database"}, "values": {"unscreened_plasma_energy_of_free_electrons_eV": 4.83, "least_unscreened_plasma_energy_over_polarisations_eV": 4.2, "polarisation_of_plasmon_and_onset": "along c", "lowest_plasmon_eV": 12.76, "interband_onset_eV": null, "reflectance_percent": {"450 nm": 57, "550 nm": 57, "633 nm": 54, "650 nm": 52}, "permittivity_at_633_nm": {"ε1": -0.3, "ε2": 20}, "dip_in_reflectance": {"wavelength_nm": 670, "reflectance_percent": 52}, "interband_ε2": {"0.5 eV": 77, "0.75 eV": 37, "1 eV": 20, "1.25 eV": 14, "1.5 eV": 14, "2 eV": 20, "3 eV": 10, "5 eV": 6.1}, "plasmonic_quality_−ε1/ε2_at_633_nm": 0.02, "colour_CIELAB": {"L*": 80, "a*": -2, "b*": 1, "C*": 2}, "sunlight_absorbed_by_an_opaque_piece_percent": 37, "daylight_through_a_10_nm_film_percent": 24, "width_of_hyperbolic_range_eV": 0.0, "absorption_of_a_small_sphere_in_water_um2_per_um3": {"400 to 700 nm": 18, "700 to 1350 nm": 7.1}, "mean_interband_ε2_from_800_to_2500_nm": 27}, "ground_state": {"method": "r²SCAN", "program": "dft", "energy_above_hull_meV_per_atom": 72, "magnetic_order": "none"}, "notes_on_the_results": {"notes": ["The free electrons' plasma energy is 4.83 eV (4.2 across c and 5.9 along c). The plasmon is given for light polarised along c, where the crystal conducts best. With the transitions between bands, the lowest plasmon lies at 12.76 eV, where that polarisation's ε₁ rises through zero and ε₂, with the free electrons' part, is 1.3.", "Up to 8 eV, the mean ε₂ of the transitions between bands has a local peak of 20 at 2.0 eV. For light polarised along c, the ε₂ of the transitions between bands is already over 1 at 0.3 eV, the lowest energy that is looked at, so no onset is given. A clear window, in which it stays under 1 just above the plasmon, is looked for only where the plasmon lies under 5 eV.", "At 633 nm, by axis, ε is 1.9 + 19i across c and −4.7 + 22i along c. Depending on the polarisation, it reflects 51% across c and 60% along c, a contrast of 9 points.", "The absorption of a small sphere of it in water has no strong, clear peak between 0.5 and 5 eV, but rises to 86 μm² per μm³ by 5 eV. The sphere's plasmon needs ε₁ near −3.5 and a small ε₂.", "From 1.59 eV to 2.07 eV, ε₁ is negative for one polarisation and positive for another. But to count as hyperbolic it has to be larger in size than ε₂ in both, and no such range is 0.05 eV wide. Within that stretch it comes nearest at 1.88 eV, where ε is 2.4 + 17i across c and −3.5 + 20i along c."]}, "run_times": {"this_property": ["r²SCAN single point with independent-particle optics (20 atoms, 192 k-points, 96-point k-mesh for the optics, 259 bands, k·p interpolation between the k-points): 5.0 min on 4 vCPUs (Intel Xeon)."]}}